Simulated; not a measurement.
{"formula": "Cu2MgSnS4", "space_group": "I-42m", "property": "point defect", "of": {"defect": "Mg vacancy"}, "method": {"name": "HSE06 supercell at one k-point, with the atoms held where r²SCAN left them after a search in PBEsol, and corrected for its size", "program": "VASP 6.6.1, with our DFT code for the band gap and the permittivities, and pydefect 0.10.1 for the correction"}, "notes": ["Charges from +2 to −2 were calculated, in a supercell of 48 atoms whose images lie 10.3 Å apart. There, at one mean-value k-point, away from Γ, VASP relaxed 18 defect structures with PBEsol, and then, with r²SCAN, the best at each charge that the defect held. A relaxation stops, often at its first step in the second functional, once it is predicted to gain under 4 meV more in the first or 8 meV in the second, and that gain is counted. One that runs out of steps may have up to 50 meV left. The size correction (after Kumagai and Oba) uses a static permittivity of 9.9 to 10.2 by axis.", "At a charge of 0 or above, the vacancy's holes can bond the anions around it in many ways. So further starting structures brought those anions together, or moved one towards the empty site. The most promising new structures, if any, were also relaxed in r²SCAN, and count where it finds them clearly lower. A still lower one isn't ruled out.", "The remaining notes are on the crystal's structure and ground state.", "r²SCAN puts Cu's and Ag's filled d levels too high, so such a compound's gap is typically 0.6 to 1.1 eV too narrow, and can close."], "caution": "Some of these results are doubtful; see the notes after them.", "values": {"host_band_gap_eV": 1.48, "stable_charges": [0, -1, -2], "further_charges_may_be_stable": true, "transition_levels": [{"charges": "0/-1", "above_valence_band_eV": null, "below_conduction_band_eV": null}, {"charges": "-1/-2", "above_valence_band_eV": null, "below_conduction_band_eV": null}]}, "structure": {"cell": {"a": 5.523, "c": 10.813}, "sites": [["Cu", "4d", 0, 0.5, 0.25], ["Mg", "2a", 0, 0, 0], ["Sn", "2b", 0, 0, 0.5], ["S", "8i", 0.2484, 0.2484, 0.3641]], "relaxed_in": "r²SCAN", "starting_structure": "a calculated one, made by putting other elements into a structure from the Materials Project or the Crystallography Open Database and relaxing it with the learned potential PET-OMat"}, "ground_state": {"method": "r²SCAN", "program": "our DFT code", "energy_above_hull_meV_per_atom": 19, "magnetic_order": "none"}, "notes_on_the_results": {"notes": ["VASP then ran HSE06 on three of the defect's structures and on the perfect cell, with the atoms held. Those are the states that were stable in r²SCAN or might become so, and the hybrid hasn't tested any other charge. The valence-band top is the perfect cell's highest level, moved by r²SCAN's step from its k-point to the true top, and the gap of 1.5 eV is HSE06's by our DFT code. These values leave out spin–orbit coupling, which narrows the ground state's gap by 0.03 eV.", "A carrier is widely spread in the hybrid. In so small a cell its exchange with itself and the size correction then make its level too deep, so that isn't settled. In our tests such acceptors came out 0.15 to 0.35 eV deeper than measured.", "As the Fermi level rises through the gap, the defect's charge goes from 0 to −1, then −2. (0/−1) isn't settled: at a charge of 0, a further hole may well be held like the one before it, but this method can't show by how much. (−1/−2) isn't settled, and came out 0.71 eV above the valence-band top and 0.77 eV below the conduction-band bottom. It isn't known whether the defect can turn positive.", "Counting from the valence-band top, the study from r²SCAN's energies, in the same gap, has (0/−1) at 0.25 eV; (−1/−2) at 0.47 eV.", "At a charge of −2, its 4 nearest S (at first 2.45 Å away) move about 0.1 Å inwards. At a charge of −1, with one unpaired electron, its 4 nearest S (at first 2.45 Å away) move about 0.1 Å inwards.", "At a charge of −1 a carrier has a wide orbital, which in so small a cell gains up to 0.13 eV too much by exchange with itself, so it may be bound that much less.", "These further numbers aren't settled. By HSE06's own states, at 0, −1 and −2, (0/−1) lies 0.02 eV inside the valence band. The energy of so spread a hole depends on the cell. At its one k-point, the perfect crystal's highest filled level lies 0.09 eV below the valence-band top, and the hole gains up to 0.13 eV by exchange with itself.", "The study in r²SCAN has these doubts, which the hybrid hasn't tested. With the Fermi level at the valence-band top, Cu on Mg's site and a distant vacancy of Cu together cost 0.7 eV less, so there this vacancy may turn into such a pair."], "on_the_method": {"known_error": "This sort of defect wasn't checked systematically, but donors' levels deeper than 0.1 eV were 0.3 eV from measured ones on average, and anion vacancies' 0.5 eV."}}, "run_times": {"this_property": ["Our DFT code, HSE06 single point with band energies (8 atoms, 5×5×5 k-mesh, bands at 1 k-point): 47 s on 16 vCPUs (AMD EPYC).", "Our DFT code, r²SCAN single point with band energies (8 atoms, 147 k-points, bands at 4 k-points): 9 s on 4 vCPUs (AMD EPYC).", "Our DFT code, r²SCAN DFPT Γ-point phonons, permittivity and Born charges with their ground state (8 atoms, 245 k-points, 980-point k-mesh for the density and further k-points of its own for the field's response): 80 s on 16 vCPUs (AMD EPYC).", "pydefect, finite-size charge corrections, 15 runs: 1 to 3 s each on 4 vCPUs, summing to 30 s.", "Its runs, timed or not, include those on the perfect crystal, and the semilocal search for the defect's structures."]}}